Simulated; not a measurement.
{"series": "Gases splitting across Si–O in organosilicate glass (SiCOH) with one methyl group to each Si", "what_changes": "the gas", "about": "These values are gathered from the members' own records, and the series may have further members that aren't given here. A pair of members is compared in the methods that have both. The methods disagree on it if two put it in opposite orders, each by more than any stated margin, and it's otherwise too close to tell if one is within that margin. Signs are counted likewise. A percentage is null where the mean size is within the margin. Agreement between methods doesn't show that they're right.", "quantities": [{"quantity": "the lowest top over the free gas, in eV", "methods_and_checks": ["Plane-wave PAW DFT in VASP 6.6.1, at Γ, in periodic amorphous cells with no surface, which a learned potential quenched or annealed and DFT relaxed. The learned potential PET-MAD searched the bonds, and r²SCAN+rVV10 repeated a few. The other methods are single points at its structures. A molecule H–Y splits across a bond M–X, to give M–Y and X–H. It reacts, with no second one to help it, and energies have no zero-point term. A top is a path's highest saddle, and its barrier counts from the lowest minimum found before it, inside the film. A lowest value is among the few bonds that DFT repeated, and a typical one is a mean over about three near the potential's median. Energies over the free gas include the strain of making room in a cell of fixed volume, which a surface would spare, and which can outweigh the bonds' own energies in a dense film or for a large molecule. At a metal, Y usually ends among several cations, of which M is only one and needn't be the nearest, so a film's different bonds can give much the same products. In a silicate X may have no second Si, so that the reaction there cuts no bridge between two Si. These reactions missed our thin check against measurements: the lowest energies of reaction were about 1.1 eV (530%) too low, the measured ones lay between our lowest and typical ones, and one of three orders was wrong. In small molecules all four functionals put such tops about 0.2 eV (15%) under CCSD(T)'s, so their agreement doesn't bound the error. A typical value is also unsure by about 0.2 eV (11 to 27%), from the choice of bonds. In films with a metal, a harder search moved values by up to 0.4 eV (about half their size), and a large molecule's typical ones by far more."], "members": [{"member": "H₂", "r²SCAN+rVV10": 2.45, "r²SCAN": 2.53, "rev-vdW-DF2": 2.35, "PBE0-D3(BJ)": 2.39}, {"member": "NH₃", "r²SCAN+rVV10": 0.93, "r²SCAN": 1.12, "rev-vdW-DF2": 0.83, "PBE0-D3(BJ)": 0.95}, {"member": "H₂O", "r²SCAN+rVV10": 0.97, "r²SCAN": 1.19, "rev-vdW-DF2": 0.98, "PBE0-D3(BJ)": 1.12}, {"member": "CH₃OH", "r²SCAN+rVV10": 0.95, "r²SCAN": 1.29, "rev-vdW-DF2": 0.94, "PBE0-D3(BJ)": 1.08}, {"member": "HF", "note": "The path's stretches weren't all joined by saddles' own descents, so it may have a further hump.", "r²SCAN+rVV10": 0.56, "r²SCAN": 0.68, "rev-vdW-DF2": 0.55, "PBE0-D3(BJ)": 0.7}, {"member": "H₂S", "r²SCAN+rVV10": 1.32, "r²SCAN": 1.6, "rev-vdW-DF2": 1.22, "PBE0-D3(BJ)": 1.27}, {"member": "HCl", "r²SCAN+rVV10": 0.81, "r²SCAN": 1.04, "rev-vdW-DF2": 0.75, "PBE0-D3(BJ)": 0.81}, {"member": "HBr", "r²SCAN+rVV10": 0.77, "r²SCAN": 1.04, "rev-vdW-DF2": 0.69, "PBE0-D3(BJ)": 0.72}], "agreement": {"margin": 0.1, "all methods": {"on_each_member's_sign": {"agree": 8, "disagree": 0}, "on_each_pair's_order": {"agree": 21, "disagree": 0, "too_close_to_tell": 7}}, "r²SCAN against r²SCAN+rVV10": {"on_each_member's_sign": {"agree": 8, "disagree": 0}, "on_each_pair's_order": {"agree": 22, "disagree": 0, "too_close_to_tell": 6}, "mean_difference": 0.216, "mean_absolute_difference_as_percent_of_the_mean_size": 19.7, "mean_absolute_difference_in_changes_between_members_as_percent_of_their_mean_size": 17.4}, "rev-vdW-DF2 against r²SCAN+rVV10": {"on_each_member's_sign": {"agree": 8, "disagree": 0}, "on_each_pair's_order": {"agree": 23, "disagree": 0, "too_close_to_tell": 5}, "mean_difference": -0.0563, "mean_absolute_difference_as_percent_of_the_mean_size": 5.4, "mean_absolute_difference_in_changes_between_members_as_percent_of_their_mean_size": 9.2}, "PBE0-D3(BJ) against r²SCAN+rVV10": {"on_each_member's_sign": {"agree": 8, "disagree": 0}, "on_each_pair's_order": {"agree": 23, "disagree": 0, "too_close_to_tell": 5}, "mean_difference": 0.035, "mean_absolute_difference_as_percent_of_the_mean_size": 6.8, "mean_absolute_difference_in_changes_between_members_as_percent_of_their_mean_size": 18.1}}}, {"quantity": "the barrier at the bond with the lowest top, in eV", "methods_and_checks": ["Plane-wave PAW DFT in VASP 6.6.1, at Γ, in periodic amorphous cells with no surface, which a learned potential quenched or annealed and DFT relaxed. The learned potential PET-MAD searched the bonds, and r²SCAN+rVV10 repeated a few. The other methods are single points at its structures. A molecule H–Y splits across a bond M–X, to give M–Y and X–H. It reacts, with no second one to help it, and energies have no zero-point term. A top is a path's highest saddle, and its barrier counts from the lowest minimum found before it, inside the film. A lowest value is among the few bonds that DFT repeated, and a typical one is a mean over about three near the potential's median. Energies over the free gas include the strain of making room in a cell of fixed volume, which a surface would spare, and which can outweigh the bonds' own energies in a dense film or for a large molecule. At a metal, Y usually ends among several cations, of which M is only one and needn't be the nearest, so a film's different bonds can give much the same products. In a silicate X may have no second Si, so that the reaction there cuts no bridge between two Si. These reactions missed our thin check against measurements: the lowest energies of reaction were about 1.1 eV (530%) too low, the measured ones lay between our lowest and typical ones, and one of three orders was wrong. In small molecules all four functionals put such tops about 0.2 eV (15%) under CCSD(T)'s, so their agreement doesn't bound the error. A typical value is also unsure by about 0.2 eV (11 to 27%), from the choice of bonds. In films with a metal, a harder search moved values by up to 0.4 eV (about half their size), and a large molecule's typical ones by far more."], "members": [{"member": "H₂", "r²SCAN+rVV10": 2.55, "r²SCAN": 2.56, "rev-vdW-DF2": 2.47, "PBE0-D3(BJ)": 2.51}, {"member": "NH₃", "r²SCAN+rVV10": 1.25, "r²SCAN": 1.23, "rev-vdW-DF2": 1.08, "PBE0-D3(BJ)": 1.22}, {"member": "H₂O", "r²SCAN+rVV10": 1.27, "r²SCAN": 1.29, "rev-vdW-DF2": 1.09, "PBE0-D3(BJ)": 1.26}, {"member": "CH₃OH", "r²SCAN+rVV10": 1.52, "r²SCAN": 1.53, "rev-vdW-DF2": 1.4, "PBE0-D3(BJ)": 1.58}, {"member": "HF", "note": "The path's stretches weren't all joined by saddles' own descents, so it may have a further hump.", "r²SCAN+rVV10": 1.11, "r²SCAN": 1.12, "rev-vdW-DF2": 1.08, "PBE0-D3(BJ)": 1.18}, {"member": "H₂S", "r²SCAN+rVV10": 1.75, "r²SCAN": 1.78, "rev-vdW-DF2": 1.66, "PBE0-D3(BJ)": 1.74}, {"member": "HCl", "r²SCAN+rVV10": 1.3, "r²SCAN": 1.32, "rev-vdW-DF2": 1.24, "PBE0-D3(BJ)": 1.3}, {"member": "HBr", "r²SCAN+rVV10": 1.26, "r²SCAN": 1.27, "rev-vdW-DF2": 1.19, "PBE0-D3(BJ)": 1.23}], "agreement": {"margin": 0.1, "all methods": {"on_each_member's_sign": {"agree": 8, "disagree": 0}, "on_each_pair's_order": {"agree": 19, "disagree": 0, "too_close_to_tell": 9}}, "r²SCAN against r²SCAN+rVV10": {"on_each_member's_sign": {"agree": 8, "disagree": 0}, "on_each_pair's_order": {"agree": 22, "disagree": 0, "too_close_to_tell": 6}, "mean_difference": 0.0113, "mean_absolute_difference_as_percent_of_the_mean_size": 1.1, "mean_absolute_difference_in_changes_between_members_as_percent_of_their_mean_size": 3.2}, "rev-vdW-DF2 against r²SCAN+rVV10": {"on_each_member's_sign": {"agree": 8, "disagree": 0}, "on_each_pair's_order": {"agree": 20, "disagree": 0, "too_close_to_tell": 8}, "mean_difference": -0.1, "mean_absolute_difference_as_percent_of_the_mean_size": 6.7, "mean_absolute_difference_in_changes_between_members_as_percent_of_their_mean_size": 13.1}, "PBE0-D3(BJ) against r²SCAN+rVV10": {"on_each_member's_sign": {"agree": 8, "disagree": 0}, "on_each_pair's_order": {"agree": 19, "disagree": 0, "too_close_to_tell": 9}, "mean_difference": 0.00125, "mean_absolute_difference_as_percent_of_the_mean_size": 2.1, "mean_absolute_difference_in_changes_between_members_as_percent_of_their_mean_size": 9.8}}}, {"quantity": "the lowest energy of reaction, in eV", "methods_and_checks": ["Plane-wave PAW DFT in VASP 6.6.1, at Γ, in periodic amorphous cells with no surface, which a learned potential quenched or annealed and DFT relaxed. The learned potential PET-MAD searched the bonds, and r²SCAN+rVV10 repeated a few. The other methods are single points at its structures. A molecule H–Y splits across a bond M–X, to give M–Y and X–H. It reacts, with no second one to help it, and energies have no zero-point term. A top is a path's highest saddle, and its barrier counts from the lowest minimum found before it, inside the film. A lowest value is among the few bonds that DFT repeated, and a typical one is a mean over about three near the potential's median. Energies over the free gas include the strain of making room in a cell of fixed volume, which a surface would spare, and which can outweigh the bonds' own energies in a dense film or for a large molecule. At a metal, Y usually ends among several cations, of which M is only one and needn't be the nearest, so a film's different bonds can give much the same products. In a silicate X may have no second Si, so that the reaction there cuts no bridge between two Si. These reactions missed our thin check against measurements: the lowest energies of reaction were about 1.1 eV (530%) too low, the measured ones lay between our lowest and typical ones, and one of three orders was wrong. In small molecules all four functionals put such tops about 0.2 eV (15%) under CCSD(T)'s, so their agreement doesn't bound the error. A typical value is also unsure by about 0.2 eV (11 to 27%), from the choice of bonds. In films with a metal, a harder search moved values by up to 0.4 eV (about half their size), and a large molecule's typical ones by far more."], "members": [{"member": "H₂", "r²SCAN+rVV10": 0.81, "r²SCAN": 0.88, "rev-vdW-DF2": 0.71, "PBE0-D3(BJ)": 0.71}, {"member": "NH₃", "r²SCAN+rVV10": -0.11, "r²SCAN": 0.06, "rev-vdW-DF2": -0.13, "PBE0-D3(BJ)": -0.13}, {"member": "H₂O", "r²SCAN+rVV10": -0.59, "r²SCAN": -0.46, "rev-vdW-DF2": -0.56, "PBE0-D3(BJ)": -0.53}, {"member": "CH₃OH", "r²SCAN+rVV10": -0.46, "r²SCAN": -0.15, "rev-vdW-DF2": -0.42, "PBE0-D3(BJ)": -0.37}, {"member": "HF", "r²SCAN+rVV10": -0.82, "r²SCAN": -0.72, "rev-vdW-DF2": -0.78, "PBE0-D3(BJ)": -0.71}, {"member": "H₂S", "r²SCAN+rVV10": 0.05, "r²SCAN": 0.3, "rev-vdW-DF2": 0.03, "PBE0-D3(BJ)": -0.02}, {"member": "HCl", "r²SCAN+rVV10": -0.32, "r²SCAN": -0.12, "rev-vdW-DF2": -0.32, "PBE0-D3(BJ)": -0.33}, {"member": "HBr", "r²SCAN+rVV10": -0.27, "r²SCAN": -0.02, "rev-vdW-DF2": -0.26, "PBE0-D3(BJ)": -0.32}], "agreement": {"margin": 0.1, "all methods": {"on_each_member's_sign": {"agree": 5, "disagree": 0, "too_close_to_tell": 3}, "on_each_pair's_order": {"agree": 24, "disagree": 0, "too_close_to_tell": 4}}, "r²SCAN against r²SCAN+rVV10": {"on_each_member's_sign": {"agree": 5, "disagree": 0, "too_close_to_tell": 3}, "on_each_pair's_order": {"agree": 25, "disagree": 0, "too_close_to_tell": 3}, "mean_difference": 0.185, "mean_absolute_difference_as_percent_of_the_mean_size": 43.1, "mean_absolute_difference_in_changes_between_members_as_percent_of_their_mean_size": 18.0}, "rev-vdW-DF2 against r²SCAN+rVV10": {"on_each_member's_sign": {"agree": 7, "disagree": 0, "too_close_to_tell": 1}, "on_each_pair's_order": {"agree": 26, "disagree": 0, "too_close_to_tell": 2}, "mean_difference": -0.0025, "mean_absolute_difference_as_percent_of_the_mean_size": 7.6, "mean_absolute_difference_in_changes_between_members_as_percent_of_their_mean_size": 9.2}, "PBE0-D3(BJ) against r²SCAN+rVV10": {"on_each_member's_sign": {"agree": 7, "disagree": 0, "too_close_to_tell": 1}, "on_each_pair's_order": {"agree": 25, "disagree": 0, "too_close_to_tell": 3}, "mean_difference": 0.00125, "mean_absolute_difference_as_percent_of_the_mean_size": 14.9, "mean_absolute_difference_in_changes_between_members_as_percent_of_their_mean_size": 16.6}}}, {"quantity": "a typical top over the free gas, in eV", "methods_and_checks": ["Plane-wave PAW DFT in VASP 6.6.1, at Γ, in periodic amorphous cells with no surface, which a learned potential quenched or annealed and DFT relaxed. The learned potential PET-MAD searched the bonds, and r²SCAN+rVV10 repeated a few. The other methods are single points at its structures. A molecule H–Y splits across a bond M–X, to give M–Y and X–H. It reacts, with no second one to help it, and energies have no zero-point term. A top is a path's highest saddle, and its barrier counts from the lowest minimum found before it, inside the film. A lowest value is among the few bonds that DFT repeated, and a typical one is a mean over about three near the potential's median. Energies over the free gas include the strain of making room in a cell of fixed volume, which a surface would spare, and which can outweigh the bonds' own energies in a dense film or for a large molecule. At a metal, Y usually ends among several cations, of which M is only one and needn't be the nearest, so a film's different bonds can give much the same products. In a silicate X may have no second Si, so that the reaction there cuts no bridge between two Si. These reactions missed our thin check against measurements: the lowest energies of reaction were about 1.1 eV (530%) too low, the measured ones lay between our lowest and typical ones, and one of three orders was wrong. In small molecules all four functionals put such tops about 0.2 eV (15%) under CCSD(T)'s, so their agreement doesn't bound the error. A typical value is also unsure by about 0.2 eV (11 to 27%), from the choice of bonds. In films with a metal, a harder search moved values by up to 0.4 eV (about half their size), and a large molecule's typical ones by far more."], "members": [{"member": "H₂", "note": "It's over 3 bonds.", "r²SCAN+rVV10": 2.68, "r²SCAN": 2.77, "rev-vdW-DF2": 2.6, "PBE0-D3(BJ)": 2.65}, {"member": "NH₃", "note": "It's over 3 bonds.", "r²SCAN+rVV10": 1.52, "r²SCAN": 1.74, "rev-vdW-DF2": 1.45, "PBE0-D3(BJ)": 1.58}, {"member": "H₂O", "note": "It's over 3 bonds.", "r²SCAN+rVV10": 1.26, "r²SCAN": 1.44, "rev-vdW-DF2": 1.26, "PBE0-D3(BJ)": 1.38}, {"member": "CH₃OH", "note": "It's over 3 bonds.", "r²SCAN+rVV10": 1.44, "r²SCAN": 1.79, "rev-vdW-DF2": 1.45, "PBE0-D3(BJ)": 1.57}, {"member": "HF", "note": "It's over 3 bonds. A doubt at one of them: The path's stretches weren't all joined by saddles' own descents, so it may have a further hump.", "r²SCAN+rVV10": 0.86, "r²SCAN": 0.99, "rev-vdW-DF2": 0.86, "PBE0-D3(BJ)": 1.01}, {"member": "H₂S", "note": "It's over 3 bonds. A doubt at one of them: The path's stretches weren't all joined by saddles' own descents, so it may have a further hump.", "r²SCAN+rVV10": 1.73, "r²SCAN": 2.05, "rev-vdW-DF2": 1.69, "PBE0-D3(BJ)": 1.71}, {"member": "HCl", "note": "It's over 3 bonds.", "r²SCAN+rVV10": 1.25, "r²SCAN": 1.51, "rev-vdW-DF2": 1.21, "PBE0-D3(BJ)": 1.29}, {"member": "HBr", "note": "It's over 3 bonds.", "r²SCAN+rVV10": 1.19, "r²SCAN": 1.5, "rev-vdW-DF2": 1.15, "PBE0-D3(BJ)": 1.19}], "agreement": {"margin": 0.1, "all methods": {"on_each_member's_sign": {"agree": 8, "disagree": 0}, "on_each_pair's_order": {"agree": 24, "disagree": 0, "too_close_to_tell": 4}}, "r²SCAN against r²SCAN+rVV10": {"on_each_member's_sign": {"agree": 8, "disagree": 0}, "on_each_pair's_order": {"agree": 24, "disagree": 0, "too_close_to_tell": 4}, "mean_difference": 0.232, "mean_absolute_difference_as_percent_of_the_mean_size": 15.6, "mean_absolute_difference_in_changes_between_members_as_percent_of_their_mean_size": 19.5}, "rev-vdW-DF2 against r²SCAN+rVV10": {"on_each_member's_sign": {"agree": 8, "disagree": 0}, "on_each_pair's_order": {"agree": 24, "disagree": 0, "too_close_to_tell": 4}, "mean_difference": -0.0325, "mean_absolute_difference_as_percent_of_the_mean_size": 2.3, "mean_absolute_difference_in_changes_between_members_as_percent_of_their_mean_size": 6.7}, "PBE0-D3(BJ) against r²SCAN+rVV10": {"on_each_member's_sign": {"agree": 8, "disagree": 0}, "on_each_pair's_order": {"agree": 24, "disagree": 0, "too_close_to_tell": 4}, "mean_difference": 0.0562, "mean_absolute_difference_as_percent_of_the_mean_size": 4.6, "mean_absolute_difference_in_changes_between_members_as_percent_of_their_mean_size": 14.5}}}, {"quantity": "a typical barrier, in eV", "methods_and_checks": ["Plane-wave PAW DFT in VASP 6.6.1, at Γ, in periodic amorphous cells with no surface, which a learned potential quenched or annealed and DFT relaxed. The learned potential PET-MAD searched the bonds, and r²SCAN+rVV10 repeated a few. The other methods are single points at its structures. A molecule H–Y splits across a bond M–X, to give M–Y and X–H. It reacts, with no second one to help it, and energies have no zero-point term. A top is a path's highest saddle, and its barrier counts from the lowest minimum found before it, inside the film. A lowest value is among the few bonds that DFT repeated, and a typical one is a mean over about three near the potential's median. Energies over the free gas include the strain of making room in a cell of fixed volume, which a surface would spare, and which can outweigh the bonds' own energies in a dense film or for a large molecule. At a metal, Y usually ends among several cations, of which M is only one and needn't be the nearest, so a film's different bonds can give much the same products. In a silicate X may have no second Si, so that the reaction there cuts no bridge between two Si. These reactions missed our thin check against measurements: the lowest energies of reaction were about 1.1 eV (530%) too low, the measured ones lay between our lowest and typical ones, and one of three orders was wrong. In small molecules all four functionals put such tops about 0.2 eV (15%) under CCSD(T)'s, so their agreement doesn't bound the error. A typical value is also unsure by about 0.2 eV (11 to 27%), from the choice of bonds. In films with a metal, a harder search moved values by up to 0.4 eV (about half their size), and a large molecule's typical ones by far more."], "members": [{"member": "H₂", "note": "It's over 3 bonds.", "r²SCAN+rVV10": 2.62, "r²SCAN": 2.63, "rev-vdW-DF2": 2.53, "PBE0-D3(BJ)": 2.61}, {"member": "NH₃", "note": "It's over 3 bonds.", "r²SCAN+rVV10": 1.75, "r²SCAN": 1.77, "rev-vdW-DF2": 1.61, "PBE0-D3(BJ)": 1.76}, {"member": "H₂O", "note": "It's over 3 bonds.", "r²SCAN+rVV10": 1.61, "r²SCAN": 1.62, "rev-vdW-DF2": 1.48, "PBE0-D3(BJ)": 1.62}, {"member": "CH₃OH", "note": "It's over 3 bonds.", "r²SCAN+rVV10": 1.92, "r²SCAN": 1.94, "rev-vdW-DF2": 1.83, "PBE0-D3(BJ)": 1.96}, {"member": "HF", "note": "It's over 3 bonds. A doubt at one of them: The path's stretches weren't all joined by saddles' own descents, so it may have a further hump.", "r²SCAN+rVV10": 1.27, "r²SCAN": 1.27, "rev-vdW-DF2": 1.2, "PBE0-D3(BJ)": 1.31}, {"member": "H₂S", "note": "It's over 3 bonds. A doubt at one of them: The path's stretches weren't all joined by saddles' own descents, so it may have a further hump.", "r²SCAN+rVV10": 2.02, "r²SCAN": 2.06, "rev-vdW-DF2": 1.96, "PBE0-D3(BJ)": 2.01}, {"member": "HCl", "note": "It's over 3 bonds.", "r²SCAN+rVV10": 1.6, "r²SCAN": 1.63, "rev-vdW-DF2": 1.54, "PBE0-D3(BJ)": 1.62}, {"member": "HBr", "note": "It's over 3 bonds.", "r²SCAN+rVV10": 1.37, "r²SCAN": 1.38, "rev-vdW-DF2": 1.26, "PBE0-D3(BJ)": 1.36}], "agreement": {"margin": 0.1, "all methods": {"on_each_member's_sign": {"agree": 8, "disagree": 0}, "on_each_pair's_order": {"agree": 24, "disagree": 0, "too_close_to_tell": 4}}, "r²SCAN against r²SCAN+rVV10": {"on_each_member's_sign": {"agree": 8, "disagree": 0}, "on_each_pair's_order": {"agree": 25, "disagree": 0, "too_close_to_tell": 3}, "mean_difference": 0.0175, "mean_absolute_difference_as_percent_of_the_mean_size": 1.0, "mean_absolute_difference_in_changes_between_members_as_percent_of_their_mean_size": 3.0}, "rev-vdW-DF2 against r²SCAN+rVV10": {"on_each_member's_sign": {"agree": 8, "disagree": 0}, "on_each_pair's_order": {"agree": 24, "disagree": 0, "too_close_to_tell": 4}, "mean_difference": -0.0938, "mean_absolute_difference_as_percent_of_the_mean_size": 5.3, "mean_absolute_difference_in_changes_between_members_as_percent_of_their_mean_size": 7.5}, "PBE0-D3(BJ) against r²SCAN+rVV10": {"on_each_member's_sign": {"agree": 8, "disagree": 0}, "on_each_pair's_order": {"agree": 25, "disagree": 0, "too_close_to_tell": 3}, "mean_difference": 0.0112, "mean_absolute_difference_as_percent_of_the_mean_size": 1.1, "mean_absolute_difference_in_changes_between_members_as_percent_of_their_mean_size": 5.0}}}, {"quantity": "a typical energy of reaction, in eV", "methods_and_checks": ["Plane-wave PAW DFT in VASP 6.6.1, at Γ, in periodic amorphous cells with no surface, which a learned potential quenched or annealed and DFT relaxed. The learned potential PET-MAD searched the bonds, and r²SCAN+rVV10 repeated a few. The other methods are single points at its structures. A molecule H–Y splits across a bond M–X, to give M–Y and X–H. It reacts, with no second one to help it, and energies have no zero-point term. A top is a path's highest saddle, and its barrier counts from the lowest minimum found before it, inside the film. A lowest value is among the few bonds that DFT repeated, and a typical one is a mean over about three near the potential's median. Energies over the free gas include the strain of making room in a cell of fixed volume, which a surface would spare, and which can outweigh the bonds' own energies in a dense film or for a large molecule. At a metal, Y usually ends among several cations, of which M is only one and needn't be the nearest, so a film's different bonds can give much the same products. In a silicate X may have no second Si, so that the reaction there cuts no bridge between two Si. These reactions missed our thin check against measurements: the lowest energies of reaction were about 1.1 eV (530%) too low, the measured ones lay between our lowest and typical ones, and one of three orders was wrong. In small molecules all four functionals put such tops about 0.2 eV (15%) under CCSD(T)'s, so their agreement doesn't bound the error. A typical value is also unsure by about 0.2 eV (11 to 27%), from the choice of bonds. In films with a metal, a harder search moved values by up to 0.4 eV (about half their size), and a large molecule's typical ones by far more."], "members": [{"member": "H₂", "note": "It's over 3 bonds.", "r²SCAN+rVV10": 1.22, "r²SCAN": 1.3, "rev-vdW-DF2": 1.19, "PBE0-D3(BJ)": 1.13}, {"member": "NH₃", "note": "It's over 3 bonds.", "r²SCAN+rVV10": 0.48, "r²SCAN": 0.7, "rev-vdW-DF2": 0.51, "PBE0-D3(BJ)": 0.51}, {"member": "H₂O", "note": "It's over 3 bonds.", "r²SCAN+rVV10": -0.05, "r²SCAN": 0.13, "rev-vdW-DF2": 0.07, "PBE0-D3(BJ)": 0.04}, {"member": "CH₃OH", "note": "It's over 3 bonds.", "r²SCAN+rVV10": 0.13, "r²SCAN": 0.46, "rev-vdW-DF2": 0.22, "PBE0-D3(BJ)": 0.24}, {"member": "HF", "note": "It's over 3 bonds.", "r²SCAN+rVV10": -0.43, "r²SCAN": -0.3, "rev-vdW-DF2": -0.31, "PBE0-D3(BJ)": -0.29}, {"member": "H₂S", "note": "It's over 3 bonds.", "r²SCAN+rVV10": 0.85, "r²SCAN": 1.17, "rev-vdW-DF2": 0.85, "PBE0-D3(BJ)": 0.81}, {"member": "HCl", "note": "It's over 3 bonds.", "r²SCAN+rVV10": 0.27, "r²SCAN": 0.51, "rev-vdW-DF2": 0.28, "PBE0-D3(BJ)": 0.27}, {"member": "HBr", "note": "It's over 3 bonds.", "r²SCAN+rVV10": 0.44, "r²SCAN": 0.73, "rev-vdW-DF2": 0.48, "PBE0-D3(BJ)": 0.42}], "agreement": {"margin": 0.1, "all methods": {"on_each_member's_sign": {"agree": 7, "disagree": 0, "too_close_to_tell": 1}, "on_each_pair's_order": {"agree": 26, "disagree": 0, "too_close_to_tell": 2}}, "r²SCAN against r²SCAN+rVV10": {"on_each_member's_sign": {"agree": 7, "disagree": 0, "too_close_to_tell": 1}, "on_each_pair's_order": {"agree": 26, "disagree": 0, "too_close_to_tell": 2}, "mean_difference": 0.224, "mean_absolute_difference_as_percent_of_the_mean_size": 46.3, "mean_absolute_difference_in_changes_between_members_as_percent_of_their_mean_size": 17.7}, "rev-vdW-DF2 against r²SCAN+rVV10": {"on_each_member's_sign": {"agree": 7, "disagree": 0, "too_close_to_tell": 1}, "on_each_pair's_order": {"agree": 26, "disagree": 0, "too_close_to_tell": 2}, "mean_difference": 0.0475, "mean_absolute_difference_as_percent_of_the_mean_size": 11.4, "mean_absolute_difference_in_changes_between_members_as_percent_of_their_mean_size": 11.0}, "PBE0-D3(BJ) against r²SCAN+rVV10": {"on_each_member's_sign": {"agree": 7, "disagree": 0, "too_close_to_tell": 1}, "on_each_pair's_order": {"agree": 26, "disagree": 0, "too_close_to_tell": 2}, "mean_difference": 0.0275, "mean_absolute_difference_as_percent_of_the_mean_size": 13.4, "mean_absolute_difference_in_changes_between_members_as_percent_of_their_mean_size": 15.7}}}]}